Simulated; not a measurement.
{"material": "amorphous SiO₂/largely crystalline HfO₂ with an oxide layer of 75% Ag and 25% Sr", "family": "dipole layers between amorphous silica and largely crystalline hafnia", "design": {"dopant": "Ag", "codopant": "Sr", "share": 25}, "added_cations_1e14_per_cm2": {"Ag": 5.44, "Sr": 1.81}, "method": "Learned potentials made this structure. NEP89 quenched the two films, and PET-MAD relaxed them, and then, with every mass set to 25 u, melted the middle of the stack at 5000 K, held it at 3200 K for 4.5 ps, cooled it to 1400 K in 9 ps and then to 100 K, and relaxed it. r²SCAN at 500 eV (PAW, Γ point, dipole correction) then relaxed it for up to 12 steps, towards 0.12 eV/Å. Atoms tagged 0 stayed where the potentials put them, and those tagged 2 moved as one body. The undoped stacks' and crystalline oxides' values were calculated beforehand in the DFT code, with the same PAW files. A threshold shift is the vacuum step of a blank, which is the same stack with a layer of HfO₂, less this stack's.", "check_against_measurements": "This method missed its check: for six elements, differences between mean shifts were 0.32 V off, where 0.25 was allowed and predicting no change gives 0.44. That supports a large change's direction, and not its size. The other quantities are unchecked. No measured shift was compared for Ag. Measured with Sr alone, in other stacks: the most negative of five caps of unknown dose (Kirsch et al., Applied Physics Letters, 2008), whose shifts were 0.25 to 0.6 V in size (Sivasubramani et al., VLSI Symposium 2007).", "limits": "There is no silicon channel, gate metal or fixed charge, and the layer was put at the interface by hand. The potentials have no explicit long-range electrostatics. PET-MAD's energies favour large dipoles more than r²SCAN's do, so it probably exaggerates differences between layers. The slab's free faces can set its gap. The melt's height is fixed by an assumed volume for each oxide, which the added thickness mostly repeats.", "note": "This is one small glass. Its step scatters from glass to glass by 0.6 to 1.2 V, depending on the layer, so only the mean of many is a prediction. A state's shares are as the DFT code divides it among the atoms, and another division would give other shares.", "zero_of_the_shifts": "The blank only adds HfO₂ to HfO₂, which should shift nothing, yet its vacuum step lies 0.26 ± 0.05 V from that of the stack with no layer, for an unknown cause. So the zero of these shifts is unsure by about that much, and those from the blank were mostly more negative than the measured ones.", "threshold_shift_of_all_cells_V": {"mean": -1.051, "standard_error": 0.075, "cells": 123, "mean_from_the_stack_with_no_layer": -0.787}, "r2SCAN": {"vacuum_step_hafnia_less_silica_eV": -1.088, "slab_gap_eV": 2.515, "highest_filled_state_shares": {"O": 0.4, "Si": 0.0, "Hf": 0.03, "Sr": 0.0, "Ag": 0.57}, "lowest_empty_state_shares": {"O": 0.45, "Si": 0.03, "Hf": 0.06, "Sr": 0.02, "Ag": 0.44}, "threshold_shift_V": -0.263, "largest_force_left_eV_per_angstrom": 0.518, "dopants": {"Ag": {"effective_coordination_number": 2.76, "oxygen_bond_angstrom": 2.263, "share_of_its_oxygens_on_Si": 0.29, "share_of_its_oxygens_on_Hf": 0.79}, "Sr": {"effective_coordination_number": 5.35, "oxygen_bond_angstrom": 2.549, "share_of_its_oxygens_on_Si": 0.0, "share_of_its_oxygens_on_Hf": 1.0}}, "Si_O_Si_bridges": 47, "oxygens_on_one_Si": 2, "O_O_bonds": 0}, "structure_from_the_learned_potentials": {"cell_angstrom": [10.5, 10.5, 29.0], "elements": "O O O O Si O O Si O Si O Si O O O O O Si Si O O Si Si Si O Si O O O Si O O O Si Si O O O Si O Si O O Si O Si O O Si O O O O O Si O O O O O O Si O Si Si O O O Si O O Si O O Hf O O O O O Hf O Hf Hf O O O Hf Hf O Hf Hf O O Hf Hf O O O O O O O O O Hf O O Hf Hf O O O O O O O Hf O O O Hf Hf Hf O Hf Hf O O O Hf O O O Hf O O O Hf O Hf O Hf O Sr Sr Ag O O Ag O Ag O O Ag Ag Ag", "tags": "1110101011001110101010100111111101010000011100000000000110011100111100011122121222121121222221111111221212212122121121211121112222122112211121221111111111111", "positions_angstrom": [[2.266, 5.599, 11.856], [7.748, 8.359, 9.826], [9.788, 2.222, 12.204], [5.884, 2.443, 5.707], [0.664, 1.508, 11.659], [0.564, 1.267, 5.622], [7.152, 1.633, 12.212], [8.22, 1.629, 8.507], [8.708, 6.013, 9.673], [2.878, 5.92, 10.387], [4.979, 0.571, 7.472], [3.121, 4.092, 7.889], [6.51, 9.52, 11.899], [0.333, 8.881, 10.097], [0.871, 7.766, 12.516], [8.508, 2.124, 5.467], [9.05, 8.992, 12.065], [9.2, 8.319, 6.084], [1.514, 8.238, 9.198], [8.0, 7.351, 5.478], [5.759, 0.865, 10.089], [5.835, 0.018, 8.725], [7.664, 8.425, 11.44], [1.862, 1.843, 8.984], [3.276, 1.653, 5.838], [4.224, 8.004, 9.196], [8.432, 2.04, 10.017], [3.256, 4.775, 9.338], [10.037, 5.629, 11.954], [0.924, 6.108, 12.665], [7.981, 4.147, 11.546], [1.634, 6.698, 9.668], [7.012, 6.582, 7.755], [8.576, 5.65, 11.267], [3.934, 6.487, 6.376], [2.943, 8.956, 9.509], [9.583, 1.3, 7.703], [5.411, 6.386, 5.682], [4.66, 1.943, 6.656], [0.157, 7.94, 5.435], [6.974, 6.236, 6.154], [0.678, 10.449, 12.132], [3.165, 1.768, 9.963], [8.348, 2.561, 11.52], [1.915, 0.639, 7.892], [9.534, 1.0, 6.1], [1.792, 3.168, 8.021], [2.84, 7.321, 5.517], [8.152, 7.243, 8.715], [7.395, 0.229, 8.319], [2.162, 9.77, 5.631], [4.149, 7.168, 7.818], [7.429, 4.682, 5.835], [3.195, 5.057, 6.601], [1.643, 8.293, 6.014], [4.528, 0.998, 12.26], [4.199, 6.917, 10.422], [9.048, 9.944, 5.833], [7.467, 2.858, 7.749], [7.604, 6.84, 11.912], [4.198, 3.586, 11.592], [5.98, 0.575, 11.654], [4.41, 3.12, 7.746], [1.981, 0.748, 6.247], [3.522, 2.169, 11.525], [0.635, 1.695, 10.041], [5.466, 8.992, 9.034], [2.039, 2.103, 12.276], [7.337, 3.072, 6.14], [9.196, 7.953, 7.687], [1.437, 8.235, 7.611], [0.142, 8.983, 11.719], [3.883, 3.307, 19.871], [7.449, 0.509, 18.947], [2.223, 0.661, 23.137], [0.471, 7.059, 23.562], [7.51, 3.516, 19.878], [2.227, 9.908, 21.553], [3.131, 0.989, 16.194], [5.724, 9.915, 21.55], [9.222, 0.662, 23.135], [5.724, 7.388, 21.75], [9.195, 4.596, 19.358], [5.723, 0.665, 23.134], [1.95, 4.079, 17.392], [0.504, 3.811, 19.877], [5.723, 2.138, 21.744], [3.811, 7.455, 18.318], [7.475, 8.502, 22.034], [7.474, 4.619, 23.507], [5.723, 5.914, 23.138], [0.475, 3.247, 22.035], [3.975, 4.618, 23.51], [4.375, 6.449, 16.594], [4.783, 1.725, 16.984], [2.333, 4.587, 19.28], [4.25, 5.766, 19.307], [5.751, 8.43, 17.997], [1.934, 6.534, 18.878], [3.716, 8.664, 14.745], [0.474, 4.617, 23.507], [9.224, 7.383, 21.741], [4.584, 0.775, 18.664], [7.477, 7.062, 23.56], [10.225, 2.91, 15.297], [7.474, 3.251, 22.033], [2.224, 7.38, 21.747], [9.45, 4.12, 17.485], [3.972, 8.5, 22.037], [9.218, 10.101, 19.446], [7.474, 9.869, 23.508], [0.472, 9.867, 23.504], [0.596, 9.464, 15.024], [2.224, 2.13, 21.746], [10.334, 0.942, 18.688], [4.027, 8.747, 19.887], [3.972, 7.06, 23.565], [5.646, 4.303, 19.406], [9.225, 2.133, 21.746], [0.39, 8.834, 19.863], [7.489, 8.587, 19.931], [0.47, 4.513, 16.113], [3.973, 3.251, 22.035], [7.676, 7.527, 18.114], [9.197, 8.869, 17.757], [2.409, 9.676, 15.687], [2.223, 5.911, 23.139], [5.723, 4.666, 21.552], [3.973, 1.81, 23.561], [3.975, 9.868, 23.511], [0.434, 7.659, 18.108], [7.473, 1.812, 23.559], [9.221, 9.911, 21.55], [1.053, 5.527, 14.168], [5.839, 9.894, 19.435], [9.225, 4.66, 21.549], [0.474, 1.808, 23.565], [9.35, 6.539, 18.987], [6.076, 5.497, 16.377], [7.39, 7.031, 16.175], [9.223, 5.913, 23.133], [2.255, 8.752, 17.505], [0.475, 8.496, 22.033], [2.226, 4.659, 21.554], [8.686, 1.856, 17.046], [2.142, 0.281, 19.309], [2.973, 6.513, 14.806], [6.363, 0.951, 16.148], [0.178, 6.504, 16.535], [5.596, 9.454, 15.459], [6.863, 5.646, 18.385], [9.372, 7.977, 15.124], [5.431, 3.624, 17.45], [6.416, 4.497, 14.791], [5.126, 4.335, 13.215], [6.449, 2.266, 14.391], [0.186, 0.983, 14.826]]}, "structure_after_r2SCAN": {"cell_angstrom": [10.5, 10.5, 29.0], "elements": "O O O O Si O O Si O Si O Si O O O O O Si Si O O Si Si Si O Si O O O Si O O O Si Si O O O Si O Si O O Si O Si O O Si O O O O O Si O O O O O O Si O Si Si O O O Si O O Si O O Hf O O O O O Hf O Hf Hf O O O Hf Hf O Hf Hf O O Hf Hf O O O O O O O O O Hf O O Hf Hf O O O O O O O Hf O O O Hf Hf Hf O Hf Hf O O O Hf O O O Hf O O O Hf O Hf O Hf O Sr Sr Ag O O Ag O Ag O O Ag Ag Ag", "tags": "1110101011001110101010100111111101010000011100000000000110011100111100011122121222121121222221111111221212212122121121211121112222122112211121221111111111111", "positions_angstrom": [[2.241, 5.662, 11.878], [7.722, 8.365, 9.804], [9.782, 2.316, 12.184], [5.884, 2.443, 5.707], [0.658, 1.598, 11.641], [0.564, 1.267, 5.622], [7.139, 1.69, 12.212], [8.22, 1.629, 8.507], [8.723, 6.028, 9.671], [2.841, 5.954, 10.385], [4.979, 0.571, 7.472], [3.121, 4.092, 7.889], [6.504, 9.563, 11.891], [0.289, 9.017, 9.96], [0.914, 7.926, 12.284], [8.508, 2.124, 5.467], [9.036, 9.085, 11.979], [9.2, 8.319, 6.084], [1.504, 8.289, 9.186], [8.0, 7.351, 5.478], [5.763, 0.878, 10.083], [5.835, 0.018, 8.725], [7.642, 8.47, 11.417], [1.862, 1.843, 8.984], [3.276, 1.653, 5.838], [4.214, 8.013, 9.192], [8.432, 2.072, 10.008], [3.204, 4.796, 9.34], [10.052, 5.711, 11.952], [0.911, 6.313, 12.602], [7.986, 4.199, 11.554], [1.597, 6.757, 9.693], [7.012, 6.582, 7.755], [8.588, 5.703, 11.271], [3.934, 6.487, 6.376], [2.941, 8.977, 9.505], [9.583, 1.3, 7.703], [5.411, 6.386, 5.682], [4.66, 1.943, 6.656], [0.157, 7.94, 5.435], [6.974, 6.236, 6.154], [0.662, 10.54, 12.059], [3.15, 1.769, 9.983], [8.317, 2.596, 11.507], [1.915, 0.639, 7.892], [9.534, 1.0, 6.1], [1.792, 3.168, 8.021], [2.84, 7.321, 5.517], [8.152, 7.243, 8.715], [7.395, 0.229, 8.319], [2.162, 9.77, 5.631], [4.149, 7.168, 7.818], [7.429, 4.682, 5.835], [3.195, 5.057, 6.601], [1.643, 8.293, 6.014], [4.51, 0.984, 12.253], [4.177, 6.928, 10.416], [9.048, 9.944, 5.833], [7.467, 2.858, 7.749], [7.619, 6.892, 11.908], [4.253, 3.556, 11.62], [5.983, 0.629, 11.66], [4.41, 3.12, 7.746], [1.981, 0.748, 6.247], [3.529, 2.168, 11.546], [0.622, 1.776, 10.026], [5.458, 8.995, 9.028], [2.03, 2.172, 12.292], [7.337, 3.072, 6.14], [9.196, 7.953, 7.687], [1.437, 8.235, 7.611], [0.105, 9.127, 11.575], [3.255, 4.868, 19.674], [6.836, 2.047, 18.847], [1.584, 2.237, 22.929], [-0.168, 8.635, 23.353], [6.87, 5.084, 19.667], [1.588, 11.483, 21.345], [2.477, 2.551, 15.883], [5.085, 11.491, 21.341], [8.583, 2.238, 22.927], [5.085, 8.964, 21.542], [8.546, 6.202, 19.19], [5.084, 2.24, 22.926], [1.293, 5.447, 17.283], [-0.149, 5.399, 19.702], [5.084, 3.714, 21.536], [3.166, 9.004, 18.104], [6.836, 10.077, 21.825], [6.835, 6.195, 23.298], [5.084, 7.49, 22.93], [-0.164, 4.823, 21.827], [3.336, 6.194, 23.302], [3.751, 7.969, 16.448], [4.132, 3.339, 16.659], [1.693, 6.136, 19.112], [3.595, 7.346, 19.151], [5.109, 10.03, 17.742], [1.287, 8.057, 18.594], [3.009, 10.148, 14.631], [-0.165, 6.193, 23.298], [8.585, 8.959, 21.532], [3.986, 2.336, 18.333], [6.838, 8.637, 23.352], [9.195, 4.437, 15.074], [6.835, 4.827, 21.824], [1.585, 8.956, 21.539], [8.81, 5.617, 17.365], [3.333, 10.075, 21.829], [8.614, 11.576, 19.243], [6.835, 11.445, 23.3], [-0.167, 11.442, 23.296], [-0.143, 10.982, 14.914], [1.585, 3.706, 21.537], [9.697, 2.461, 18.525], [3.392, 10.322, 19.67], [3.332, 8.636, 23.357], [4.999, 5.895, 19.206], [8.586, 3.709, 21.537], [-0.231, 10.324, 19.615], [6.836, 10.112, 19.708], [-0.16, 5.861, 15.994], [3.334, 4.826, 21.827], [7.005, 9.084, 17.873], [8.563, 10.4, 17.508], [1.714, 11.246, 15.464], [1.584, 7.486, 22.93], [5.084, 6.242, 21.343], [3.334, 3.386, 23.353], [3.336, 11.444, 23.302], [-0.197, 9.178, 17.796], [6.834, 3.388, 23.35], [8.582, 11.486, 21.342], [0.962, 6.155, 14.195], [5.18, 11.459, 19.208], [8.586, 6.236, 21.341], [-0.166, 3.384, 23.356], [8.739, 8.105, 18.689], [5.419, 7.004, 16.135], [6.763, 8.538, 15.933], [8.584, 7.489, 22.924], [1.612, 10.324, 17.29], [-0.164, 10.072, 21.824], [1.587, 6.235, 21.346], [7.835, 3.439, 17.136], [1.528, 1.826, 19.077], [2.086, 8.128, 14.724], [5.712, 2.647, 15.831], [-0.31, 7.884, 16.228], [4.964, 11.013, 15.212], [6.234, 7.224, 18.202], [8.618, 9.557, 14.961], [4.822, 5.193, 17.262], [5.52, 6.021, 14.538], [4.8, 4.766, 13.109], [7.189, 4.0, 14.224], [-0.745, 2.468, 14.832]]}, "run_times": ["melt and quench of 2 cells with the learned potential PET-MAD, 64 runs (157 atoms): 2,708 to 5,599 s each on 4 vCPUs (AMD EPYC, Intel Xeon).", "r²SCAN relaxation, 125 runs (157 atoms): 108 to 845 s each on 16 vCPUs (AMD EPYC, Intel Xeon).", "HSE06 single point, 4 runs (157 atoms): 424 to 968 s each on 16 vCPUs (AMD EPYC, Intel Xeon)."]}